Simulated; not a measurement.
{"material": "amorphous Nb₀.₆Zr₀.₄O₂.₃ on 4H-SiC", "family": "amorphous insulators on GaN and silicon carbide", "design": {"channel": "4H-SiC", "host": "Nb", "guest": "Zr", "share": 0.4, "nitrogen": 0}, "what": "one periodic stack of amorphous Nb₀.₆Zr₀.₄O₂.₃ and 4H-SiC(0001), with two interfaces", "formula": "Nb18Zr12C120H24O81Si120", "method": "Quenched from the melt with the learned potential PET-MAD, and partly relaxed in r²SCAN with the channel's inner planes held. The barriers use this stack's line-up, HSE06 edges for the channel, and dielectric-dependent PBE0 edges for the vibrating glass. The channel is two mirrored halves, whose backs are capped with hydrogen and face each other across a gap.", "check_against_measurements": {"summary": "Barriers for holes were compared with 18 photoemission values from three groups, mostly of simple oxides on GaN. A change of insulator within one group's values was 0.63 eV off, against 1.03 eV for predicting no change, but among the metal oxides alone it was hardly better than predicting no change. Barriers for electrons failed the same check (1.6 eV off, no better than no change), and oxynitrides, the interface's own dipole and the other properties are unchecked.", "properties": {"barrier for holes": {"bar": "missed, with an error in a change of 0.63 eV, where 0.5 was allowed and predicting no change gives 1.03", "least_change_taken_as_resolved": "0.65 eV"}}, "failed": {"barrier for electrons": "an error in a change of 1.63 eV, against a bar of 0.50 and 1.60 for predicting no change"}}, "known_limit": "Against 12 measured cases on GaN and SiC, ten of this method's conduction edges were within about 0.8 eV, as often high as low. MgO's was about 3 eV too low, and that of an oxide of Al and Ti 1.5 eV too high. So a change in the barrier for electrons between insulators was no better than predicting none.", "caveats": ["By our own rule, a cell is partly crystallised if its cations' strongest Bragg peak is over half a perfect crystal's. Glassy ones have 0.15 to 0.4 of it, and some lie between.", "The hybrid's gaps of these glasses can miss those of real films by about 2 eV either way. Silica's is 9.9 eV against a measured 8.9 (Afanas'ev and Stesmans, 2000), and MgO's barriers on GaN are 2.3 eV for holes and 0.1 for electrons, against a measured 1.2 and 2.8 (Supardan and colleagues, 2019)."], "quench_ps": 13.8, "partly_crystallised": false, "strongest_bragg_peak_of_the_cations": 0.266, "barriers_ev": {"electrons": 0.059, "holes": 1.979}, "r2scan_gap_at_one_k_point_ev": 2.285, "largest_force_left_ev_angstrom": 0.058, "structure_from_learned_potential": {"lattice_angstrom": [[9.228, 5.328, 0.0], [-9.228, 5.328, 0.0], [0.0, 0.0, 48.089]], "sites_fractional": [["Si", 0.0029, 0.5027, 0.5724], ["Si", 0.1676, 0.8398, 0.5706], ["Si", 0.9976, 0.9995, 0.5705], ["Si", 0.1684, 0.3356, 0.5716], ["Si", 0.3315, 0.6696, 0.5704], ["Si", 0.3338, 0.1693, 0.5681], ["Si", 0.5003, 0.5062, 0.5677], ["Si", 0.6645, 0.8376, 0.5693], ["Si", 0.4962, 0.0022, 0.569], ["Si", 0.6686, 0.3377, 0.5695], ["Si", 0.8323, 0.6672, 0.569], ["Si", 0.8248, 0.1627, 0.5719], ["C", 0.1655, 0.6701, 0.5577], ["C", 0.332, 0.0025, 0.556], ["C", 0.1653, 0.1684, 0.5574], ["C", 0.3307, 0.5021, 0.5565], ["C", 0.4977, 0.8356, 0.5566], ["C", 0.5012, 0.3375, 0.5564], ["C", 0.6678, 0.6717, 0.5563], ["C", 0.8324, 0.0023, 0.5572], ["C", 0.6644, 0.1688, 0.5569], ["C", 0.8362, 0.502, 0.5571], ["C", 0.9992, 0.8343, 0.5568], ["C", 0.9977, 0.332, 0.5595], ["Si", 0.166, 0.6671, 0.5182], ["Si", 0.3329, 0.9999, 0.5171], ["Si", 0.1659, 0.1671, 0.5178], ["Si", 0.3322, 0.5002, 0.5175], ["Si", 0.4993, 0.8335, 0.5175], ["Si", 0.5004, 0.3339, 0.5172], ["Si", 0.6671, 0.668, 0.5172], ["Si", 0.8333, 0.0007, 0.5179], ["Si", 0.6666, 0.1671, 0.5177], ["Si", 0.8346, 0.5004, 0.5178], ["Si", 1.0, 0.8333, 0.5177], ["Si", 0.9994, 0.3329, 0.5188], ["C", 0.1667, 0.5, 0.5045], ["C", 0.3333, 0.8333, 0.5045], ["C", 0.1667, 1.0, 0.5045], ["C", 0.3333, 0.3333, 0.5045], ["C", 0.5, 0.6667, 0.5045], ["C", 0.5, 0.1667, 0.5045], ["C", 0.6667, 0.5, 0.5045], ["C", 0.8333, 0.8333, 0.5045], ["C", 0.6667, 1.0, 0.5045], ["C", 0.8333, 0.3333, 0.5045], ["C", 0.0, 0.6667, 0.5045], ["C", 0.0, 0.1667, 0.5045], ["Si", 0.1667, 0.5, 0.4652], ["Si", 0.3333, 0.8333, 0.4652], ["Si", 0.1667, 1.0, 0.4652], ["Si", 0.3333, 0.3333, 0.4652], ["Si", 0.5, 0.6667, 0.4652], ["Si", 0.5, 0.1667, 0.4652], ["Si", 0.6667, 0.5, 0.4652], ["Si", 0.8333, 0.8333, 0.4652], ["Si", 0.6667, 1.0, 0.4652], ["Si", 0.8333, 0.3333, 0.4652], ["Si", 0.0, 0.6667, 0.4652], ["Si", 0.0, 0.1667, 0.4652], ["C", 0.1667, 0.6667, 0.452], ["C", 0.3333, 0.0, 0.452], ["C", 0.1667, 0.1667, 0.452], ["C", 0.3333, 0.5, 0.452], ["C", 0.5, 0.8333, 0.452], ["C", 0.5, 0.3333, 0.452], ["C", 0.6667, 0.6667, 0.452], ["C", 0.8333, 0.0, 0.452], ["C", 0.6667, 0.1667, 0.452], ["C", 0.8333, 0.5, 0.452], ["C", 0.0, 0.8333, 0.452], ["C", 0.0, 0.3333, 0.452], ["Si", 0.1667, 0.6667, 0.4128], ["Si", 0.3333, 0.0, 0.4128], ["Si", 0.1667, 0.1667, 0.4128], ["Si", 0.3333, 0.5, 0.4128], ["Si", 0.5, 0.8333, 0.4128], ["Si", 0.5, 0.3333, 0.4128], ["Si", 0.6667, 0.6667, 0.4128], ["Si", 0.8333, 0.0, 0.4128], ["Si", 0.6667, 0.1667, 0.4128], ["Si", 0.8333, 0.5, 0.4128], ["Si", 0.0, 0.8333, 0.4128], ["Si", 0.0, 0.3333, 0.4128], ["C", 1.0, 0.5, 0.3998], ["C", 0.1667, 0.8333, 0.3998], ["C", 0.0, 0.0, 0.3998], ["C", 0.1667, 0.3333, 0.3998], ["C", 0.3333, 0.6667, 0.3998], ["C", 0.3333, 0.1667, 0.3998], ["C", 0.5, 0.5, 0.3998], ["C", 0.6667, 0.8333, 0.3998], ["C", 0.5, 1.0, 0.3998], ["C", 0.6667, 0.3333, 0.3998], ["C", 0.8333, 0.6667, 0.3998], ["C", 0.8333, 0.1667, 0.3998], ["Si", 1.0, 0.5, 0.3604], ["Si", 0.1667, 0.8333, 0.3604], ["Si", 0.0, 0.0, 0.3604], ["Si", 0.1667, 0.3333, 0.3604], ["Si", 0.3333, 0.6667, 0.3604], ["Si", 0.3333, 0.1667, 0.3604], ["Si", 0.5, 0.5, 0.3604], ["Si", 0.6667, 0.8333, 0.3604], ["Si", 0.5, 1.0, 0.3604], ["Si", 0.6667, 0.3333, 0.3604], ["Si", 0.8333, 0.6667, 0.3604], ["Si", 0.8333, 0.1667, 0.3604], ["C", 0.1667, 0.6667, 0.3473], ["C", 0.3333, 0.0, 0.3473], ["C", 0.1667, 0.1667, 0.3473], ["C", 0.3333, 0.5, 0.3473], ["C", 0.5, 0.8333, 0.3473], ["C", 0.5, 0.3333, 0.3473], ["C", 0.6667, 0.6667, 0.3473], ["C", 0.8333, 0.0, 0.3473], ["C", 0.6667, 0.1667, 0.3473], ["C", 0.8333, 0.5, 0.3473], ["C", 0.0, 0.8333, 0.3473], ["C", 0.0, 0.3333, 0.3473], ["H", 0.1667, 0.6667, 0.3251], ["H", 0.3333, 0.0, 0.3251], ["H", 0.1667, 0.1667, 0.3251], ["H", 0.3333, 0.5, 0.3251], ["H", 0.5, 0.8333, 0.3251], ["H", 0.5, 0.3333, 0.3251], ["H", 0.6667, 0.6667, 0.3251], ["H", 0.8333, 0.0, 0.3251], ["H", 0.6667, 0.1667, 0.3251], ["H", 0.8333, 0.5, 0.3251], ["H", 0.0, 0.8333, 0.3251], ["H", 0.0, 0.3333, 0.3251], ["Si", 0.9967, 0.4978, 0.9995], ["Si", 0.1696, 0.8399, 0.9993], ["Si", 0.0027, 0.0056, 0.001], ["Si", 0.1666, 0.3349, 0.0009], ["Si", 0.3323, 0.6677, 0.9993], ["Si", 0.3341, 0.1717, 0.0011], ["Si", 0.4965, 0.5031, 0.9997], ["Si", 0.6676, 0.842, 0.9988], ["Si", 0.4979, 0.0055, 0.9993], ["Si", 0.6646, 0.3397, 0.9998], ["Si", 0.8363, 0.6713, 0.9999], ["Si", 0.8334, 0.1696, 0.9982], ["C", 0.1654, 0.6689, 0.0117], ["C", 0.3336, 0.0044, 0.0137], ["C", 0.168, 0.1701, 0.0142], ["C", 0.3323, 0.503, 0.0134], ["C", 0.4988, 0.8371, 0.012], ["C", 0.4995, 0.3386, 0.0135], ["C", 0.6667, 0.6715, 0.0113], ["C", 0.8338, 0.0043, 0.0127], ["C", 0.6673, 0.1714, 0.0117], ["C", 0.8327, 0.5033, 0.0129], ["C", 0.0016, 0.837, 0.0128], ["C", 0.9987, 0.333, 0.013], ["Si", 0.1665, 0.667, 0.0517], ["Si", 0.3334, 0.0006, 0.0525], ["Si", 0.1669, 0.1673, 0.0528], ["Si", 0.3331, 0.5005, 0.0524], ["Si", 0.4997, 0.834, 0.0518], ["Si", 0.4999, 0.3343, 0.0525], ["Si", 0.6666, 0.6676, 0.0517], ["Si", 0.8333, 0.001, 0.0521], ["Si", 0.667, 0.1676, 0.0517], ["Si", 0.8332, 0.5004, 0.0522], ["Si", 0.0005, 0.8338, 0.0522], ["Si", 0.9994, 0.3328, 0.0522], ["C", 0.1667, 0.5, 0.0653], ["C", 0.3333, 0.8333, 0.0653], ["C", 0.1667, 1.0, 0.0653], ["C", 0.3333, 0.3333, 0.0653], ["C", 0.5, 0.6667, 0.0653], ["C", 0.5, 0.1667, 0.0653], ["C", 0.6667, 0.5, 0.0653], ["C", 0.8333, 0.8333, 0.0653], ["C", 0.6667, 1.0, 0.0653], ["C", 0.8333, 0.3333, 0.0653], ["C", 0.0, 0.6667, 0.0653], ["C", 0.0, 0.1667, 0.0653], ["Si", 0.1667, 0.5, 0.1047], ["Si", 0.3333, 0.8333, 0.1047], ["Si", 0.1667, 1.0, 0.1047], ["Si", 0.3333, 0.3333, 0.1047], ["Si", 0.5, 0.6667, 0.1047], ["Si", 0.5, 0.1667, 0.1047], ["Si", 0.6667, 0.5, 0.1047], ["Si", 0.8333, 0.8333, 0.1047], ["Si", 0.6667, 1.0, 0.1047], ["Si", 0.8333, 0.3333, 0.1047], ["Si", 0.0, 0.6667, 0.1047], ["Si", 0.0, 0.1667, 0.1047], ["C", 0.1667, 0.6667, 0.1178], ["C", 0.3333, 0.0, 0.1178], ["C", 0.1667, 0.1667, 0.1178], ["C", 0.3333, 0.5, 0.1178], ["C", 0.5, 0.8333, 0.1178], ["C", 0.5, 0.3333, 0.1178], ["C", 0.6667, 0.6667, 0.1178], ["C", 0.8333, 0.0, 0.1178], ["C", 0.6667, 0.1667, 0.1178], ["C", 0.8333, 0.5, 0.1178], ["C", 0.0, 0.8333, 0.1178], ["C", 0.0, 0.3333, 0.1178], ["Si", 0.1667, 0.6667, 0.1571], ["Si", 0.3333, 0.0, 0.1571], ["Si", 0.1667, 0.1667, 0.1571], ["Si", 0.3333, 0.5, 0.1571], ["Si", 0.5, 0.8333, 0.1571], ["Si", 0.5, 0.3333, 0.1571], ["Si", 0.6667, 0.6667, 0.1571], ["Si", 0.8333, 0.0, 0.1571], ["Si", 0.6667, 0.1667, 0.1571], ["Si", 0.8333, 0.5, 0.1571], ["Si", 0.0, 0.8333, 0.1571], ["Si", 0.0, 0.3333, 0.1571], ["C", 1.0, 0.5, 0.1701], ["C", 0.1667, 0.8333, 0.1701], ["C", 0.0, 0.0, 0.1701], ["C", 0.1667, 0.3333, 0.1701], ["C", 0.3333, 0.6667, 0.1701], ["C", 0.3333, 0.1667, 0.1701], ["C", 0.5, 0.5, 0.1701], ["C", 0.6667, 0.8333, 0.1701], ["C", 0.5, 1.0, 0.1701], ["C", 0.6667, 0.3333, 0.1701], ["C", 0.8333, 0.6667, 0.1701], ["C", 0.8333, 0.1667, 0.1701], ["Si", 1.0, 0.5, 0.2094], ["Si", 0.1667, 0.8333, 0.2094], ["Si", 0.0, 0.0, 0.2094], ["Si", 0.1667, 0.3333, 0.2094], ["Si", 0.3333, 0.6667, 0.2094], ["Si", 0.3333, 0.1667, 0.2094], ["Si", 0.5, 0.5, 0.2094], ["Si", 0.6667, 0.8333, 0.2094], ["Si", 0.5, 1.0, 0.2094], ["Si", 0.6667, 0.3333, 0.2094], ["Si", 0.8333, 0.6667, 0.2094], ["Si", 0.8333, 0.1667, 0.2094], ["C", 0.1667, 0.6667, 0.2225], ["C", 0.3333, 0.0, 0.2225], ["C", 0.1667, 0.1667, 0.2225], ["C", 0.3333, 0.5, 0.2225], ["C", 0.5, 0.8333, 0.2225], ["C", 0.5, 0.3333, 0.2225], ["C", 0.6667, 0.6667, 0.2225], ["C", 0.8333, 0.0, 0.2225], ["C", 0.6667, 0.1667, 0.2225], ["C", 0.8333, 0.5, 0.2225], ["C", 0.0, 0.8333, 0.2225], ["C", 0.0, 0.3333, 0.2225], ["H", 0.1667, 0.6667, 0.2448], ["H", 0.3333, 0.0, 0.2448], ["H", 0.1667, 0.1667, 0.2448], ["H", 0.3333, 0.5, 0.2448], ["H", 0.5, 0.8333, 0.2448], ["H", 0.5, 0.3333, 0.2448], ["H", 0.6667, 0.6667, 0.2448], ["H", 0.8333, 0.0, 0.2448], ["H", 0.6667, 0.1667, 0.2448], ["H", 0.8333, 0.5, 0.2448], ["H", 0.0, 0.8333, 0.2448], ["H", 0.0, 0.3333, 0.2448], ["O", 0.6028, 0.4977, 0.6467], ["O", 0.4685, 0.1174, 0.7361], ["O", 0.7842, 0.1334, 0.6051], ["Zr", 0.1862, 0.5516, 0.6356], ["O", 0.0221, 0.5542, 0.7687], ["Nb", 0.3312, 0.0397, 0.6336], ["O", 0.1883, 0.8629, 0.9655], ["O", 0.1272, 0.7475, 0.8037], ["O", 0.5935, 0.9279, 0.8531], ["O", 0.8981, 0.8156, 0.8052], ["O", 0.3929, 0.7899, 0.8074], ["O", 0.4942, 0.053, 0.6519], ["Zr", 0.9738, 0.0266, 0.83], ["O", 0.2703, 0.7068, 0.7332], ["O", 0.3432, 0.1774, 0.6024], ["O", 0.1364, 0.461, 0.9227], ["Zr", 0.4165, 0.8133, 0.8824], ["Zr", 0.3638, 0.3607, 0.6295], ["O", 0.6059, 0.9003, 0.9092], ["O", 0.2244, 0.6927, 0.6666], ["O", 0.4835, 0.012, 0.9654], ["O", 0.473, 0.1178, 0.8078], ["O", 0.0174, 0.0234, 0.9673], ["O", 0.7915, 0.7995, 0.6497], ["O", 0.7888, 0.5466, 0.8054], ["O", 0.3179, 0.936, 0.7729], ["O", 0.6157, 0.7103, 0.8191], ["O", 0.1183, 0.2164, 0.8062], ["Nb", 0.7723, 0.6716, 0.8365], ["O", 0.4799, 0.1929, 0.9215], ["O", 0.5053, 0.5179, 0.6016], ["O", 0.4394, 0.3547, 0.7996], ["O", 0.5996, 0.9658, 0.7746], ["O", 0.342, 0.9167, 0.8539], ["Nb", 0.1648, 0.711, 0.7027], ["O", 0.6789, 0.3526, 0.6036], ["O", 0.6964, 0.295, 0.7741], ["O", 0.1715, 0.3286, 0.9668], ["O", 0.6732, 0.8667, 0.9651], ["O", 0.7994, 0.0079, 0.8095], ["Nb", 0.8654, 0.2912, 0.6795], ["O", 0.1766, 0.8662, 0.6045], ["O", 0.826, 0.6601, 0.6034], ["O", 0.1686, 0.0099, 0.8268], ["O", 0.816, 0.5965, 0.7509], ["O", 0.9406, 0.1419, 0.8577], ["Zr", 0.9725, 0.8329, 0.632], ["O", 0.7571, 0.1642, 0.9121], ["Zr", 0.8531, 0.4367, 0.7454], ["O", 0.2011, 0.6611, 0.8759], ["Zr", 0.6228, 0.3507, 0.8184], ["O", 0.9786, 0.4727, 0.9666], ["O", 0.6489, 0.3533, 0.9659], ["O", 0.0514, 0.8696, 0.7579], ["O", 0.3365, 0.1784, 0.9666], ["O", 0.1907, 0.0414, 0.9223], ["O", 0.835, 0.2737, 0.7175], ["Nb", 0.9489, 0.7095, 0.7806], ["O", 0.4085, 0.6376, 0.9059], ["O", 0.0162, 0.5064, 0.6066], ["O", 0.7066, 0.2605, 0.8423], ["O", 0.0463, 0.3864, 0.6635], ["Nb", 0.52, 0.3624, 0.9386], ["O", 0.82, 0.8472, 0.922], ["O", 0.9922, 0.9846, 0.604], ["O", 0.8293, 0.1656, 0.9637], ["O", 0.9819, 0.5545, 0.7083], ["O", 0.3542, 0.2049, 0.6529], ["Nb", 0.8431, 0.6855, 0.9268], ["O", 0.6209, 0.4876, 0.8474], ["Nb", 0.7627, 0.4863, 0.6348], ["O", 0.3642, 0.5269, 0.6484], ["O", 0.6471, 0.5282, 0.918], ["Nb", 0.6304, 0.0109, 0.6331], ["Nb", 0.3186, 0.524, 0.9356], ["O", 0.1916, 0.3462, 0.606], ["Zr", 0.5935, 0.6915, 0.6351], ["O", 0.5477, 0.8362, 0.6512], ["Nb", 0.2853, 0.9359, 0.8196], ["Nb", 0.271, 0.3256, 0.7839], ["Zr", 0.2465, 0.0195, 0.742], ["Nb", 0.5388, 0.0954, 0.7704], ["O", 0.9783, 0.1446, 0.9214], ["O", 0.9335, 0.6345, 0.6486], ["O", 0.7747, 0.1102, 0.6619], ["Zr", 0.9207, 0.3495, 0.9317], ["O", 0.1623, 0.936, 0.6531], ["O", 0.3251, 0.666, 0.6042], ["O", 0.7484, 0.3526, 0.6624], ["O", 0.348, 0.8908, 0.9125], ["O", 0.4844, 0.003, 0.6032], ["O", 0.8524, 0.8442, 0.8561], ["Nb", 0.1384, 0.1627, 0.9395], ["Zr", 0.794, 0.1868, 0.8693], ["O", 0.876, 0.5044, 0.9187], ["O", 0.65, 0.8412, 0.6034], ["Nb", 0.008, 0.5924, 0.8837], ["O", 0.4815, 0.4956, 0.9654], ["O", 0.2443, 0.2026, 0.7528], ["Zr", 0.2479, 0.6805, 0.7763], ["O", 0.2719, 0.5045, 0.7771], ["O", 0.0095, 0.7549, 0.9052], ["O", 0.8511, 0.6793, 0.9657], ["O", 0.9419, 0.3868, 0.882], ["Nb", 0.6045, 0.8744, 0.8158], ["O", 0.3334, 0.6532, 0.9653], ["Nb", 0.757, 0.9862, 0.9323], ["O", 0.9194, 0.6259, 0.8546], ["O", 0.3268, 0.3422, 0.9245], ["O", 0.1843, 0.8928, 0.7075], ["Nb", 0.3352, 0.0003, 0.9397]]}, "structure_after_r2scan": {"lattice_angstrom": [[9.228, 5.328, 0.0], [-9.228, 5.328, 0.0], [0.0, 0.0, 48.089]], "sites_fractional": [["Si", 0.0019, 0.4989, 0.5722], ["Si", 0.1683, 0.837, 0.5705], ["Si", 0.9979, 0.9968, 0.5708], ["Si", 0.1701, 0.3333, 0.5716], ["Si", 0.3321, 0.6666, 0.5701], ["Si", 0.3341, 0.1661, 0.5681], ["Si", 0.5018, 0.5036, 0.5677], ["Si", 0.6654, 0.8352, 0.5692], ["Si", 0.497, 0.9999, 0.5687], ["Si", 0.6686, 0.3349, 0.5693], ["Si", 0.8334, 0.6648, 0.5692], ["Si", 0.8251, 0.1598, 0.5717], ["C", 0.1656, 0.6673, 0.5579], ["C", 0.3326, 0.0001, 0.5559], ["C", 0.1656, 0.1659, 0.5577], ["C", 0.3323, 0.5001, 0.5566], ["C", 0.4983, 0.8333, 0.5566], ["C", 0.5011, 0.3347, 0.5564], ["C", 0.6688, 0.6696, 0.5564], ["C", 0.8333, 0.9999, 0.5572], ["C", 0.665, 0.1668, 0.5567], ["C", 0.8363, 0.4998, 0.5571], ["C", 0.9998, 0.8322, 0.557], ["C", 0.9987, 0.3296, 0.5595], ["Si", 0.1659, 0.6666, 0.5182], ["Si", 0.3329, 0.9996, 0.5171], ["Si", 0.1659, 0.1666, 0.5179], ["Si", 0.3324, 0.4998, 0.5175], ["Si", 0.4994, 0.8331, 0.5175], ["Si", 0.5003, 0.3333, 0.5172], ["Si", 0.6674, 0.6678, 0.5172], ["Si", 0.8335, 0.0002, 0.5179], ["Si", 0.6666, 0.1667, 0.5176], ["Si", 0.8347, 0.5001, 0.5177], ["Si", 1.0, 0.8329, 0.5177], ["Si", 0.9996, 0.3323, 0.5187], ["C", 0.1667, 0.5, 0.5045], ["C", 0.3333, 0.8333, 0.5045], ["C", 0.1667, 1.0, 0.5045], ["C", 0.3333, 0.3333, 0.5045], ["C", 0.5, 0.6667, 0.5045], ["C", 0.5, 0.1667, 0.5045], ["C", 0.6667, 0.5, 0.5045], ["C", 0.8333, 0.8333, 0.5045], ["C", 0.6667, 1.0, 0.5045], ["C", 0.8333, 0.3333, 0.5045], ["C", 0.0, 0.6667, 0.5045], ["C", 0.0, 0.1667, 0.5045], ["Si", 0.1667, 0.5, 0.4652], ["Si", 0.3333, 0.8333, 0.4652], ["Si", 0.1667, 1.0, 0.4652], ["Si", 0.3333, 0.3333, 0.4652], ["Si", 0.5, 0.6667, 0.4652], ["Si", 0.5, 0.1667, 0.4652], ["Si", 0.6667, 0.5, 0.4652], ["Si", 0.8333, 0.8333, 0.4652], ["Si", 0.6667, 1.0, 0.4652], ["Si", 0.8333, 0.3333, 0.4652], ["Si", 0.0, 0.6667, 0.4652], ["Si", 0.0, 0.1667, 0.4652], ["C", 0.1667, 0.6667, 0.452], ["C", 0.3333, 0.0, 0.452], ["C", 0.1667, 0.1667, 0.452], ["C", 0.3333, 0.5, 0.452], ["C", 0.5, 0.8333, 0.452], ["C", 0.5, 0.3333, 0.452], ["C", 0.6667, 0.6667, 0.452], ["C", 0.8333, 0.0, 0.452], ["C", 0.6667, 0.1667, 0.452], ["C", 0.8333, 0.5, 0.452], ["C", 0.0, 0.8333, 0.452], ["C", 0.0, 0.3333, 0.452], ["Si", 0.1667, 0.6667, 0.4128], ["Si", 0.3333, 0.0, 0.4128], ["Si", 0.1667, 0.1667, 0.4128], ["Si", 0.3333, 0.5, 0.4128], ["Si", 0.5, 0.8333, 0.4128], ["Si", 0.5, 0.3333, 0.4128], ["Si", 0.6667, 0.6667, 0.4128], ["Si", 0.8333, 0.0, 0.4128], ["Si", 0.6667, 0.1667, 0.4128], ["Si", 0.8333, 0.5, 0.4128], ["Si", 0.0, 0.8333, 0.4128], ["Si", 0.0, 0.3333, 0.4128], ["C", 1.0, 0.5, 0.3998], ["C", 0.1667, 0.8333, 0.3998], ["C", 0.0, 0.0, 0.3998], ["C", 0.1667, 0.3333, 0.3998], ["C", 0.3333, 0.6667, 0.3998], ["C", 0.3333, 0.1667, 0.3998], ["C", 0.5, 0.5, 0.3998], ["C", 0.6667, 0.8333, 0.3998], ["C", 0.5, 1.0, 0.3998], ["C", 0.6667, 0.3333, 0.3998], ["C", 0.8333, 0.6667, 0.3998], ["C", 0.8333, 0.1667, 0.3998], ["Si", 1.0, 0.5, 0.3604], ["Si", 0.1667, 0.8333, 0.3604], ["Si", 0.0, 0.0, 0.3604], ["Si", 0.1667, 0.3333, 0.3604], ["Si", 0.3333, 0.6667, 0.3604], ["Si", 0.3333, 0.1667, 0.3604], ["Si", 0.5, 0.5, 0.3604], ["Si", 0.6667, 0.8333, 0.3604], ["Si", 0.5, 1.0, 0.3604], ["Si", 0.6667, 0.3333, 0.3604], ["Si", 0.8333, 0.6667, 0.3604], ["Si", 0.8333, 0.1667, 0.3604], ["C", 0.1667, 0.6667, 0.3473], ["C", 0.3333, 0.0, 0.3473], ["C", 0.1667, 0.1667, 0.3473], ["C", 0.3333, 0.5, 0.3473], ["C", 0.5, 0.8333, 0.3473], ["C", 0.5, 0.3333, 0.3473], ["C", 0.6667, 0.6667, 0.3473], ["C", 0.8333, 0.0, 0.3473], ["C", 0.6667, 0.1667, 0.3473], ["C", 0.8333, 0.5, 0.3473], ["C", 0.0, 0.8333, 0.3473], ["C", 0.0, 0.3333, 0.3473], ["H", 0.1667, 0.6667, 0.3251], ["H", 0.3333, 0.0, 0.3251], ["H", 0.1667, 0.1667, 0.3251], ["H", 0.3333, 0.5, 0.3251], ["H", 0.5, 0.8333, 0.3251], ["H", 0.5, 0.3333, 0.3251], ["H", 0.6667, 0.6667, 0.3251], ["H", 0.8333, 0.0, 0.3251], ["H", 0.6667, 0.1667, 0.3251], ["H", 0.8333, 0.5, 0.3251], ["H", 0.0, 0.8333, 0.3251], ["H", 0.0, 0.3333, 0.3251], ["Si", 0.9962, 0.4938, 0.9998], ["Si", 0.1704, 0.8358, 0.9992], ["Si", 0.0025, 0.0017, 0.0013], ["Si", 0.1662, 0.3308, 0.001], ["Si", 0.3325, 0.664, 0.9998], ["Si", 0.3336, 0.1672, 0.0011], ["Si", 0.4965, 0.4987, 0.9999], ["Si", 0.6678, 0.8373, 0.999], ["Si", 0.4987, 0.0019, 0.9997], ["Si", 0.6645, 0.3357, 0.0003], ["Si", 0.8372, 0.6669, 0.9996], ["Si", 0.8339, 0.1653, 0.999], ["C", 0.1652, 0.6654, 0.0118], ["C", 0.3339, 0.0009, 0.0136], ["C", 0.1679, 0.1666, 0.0142], ["C", 0.3324, 0.4992, 0.0135], ["C", 0.4995, 0.8339, 0.0121], ["C", 0.499, 0.3345, 0.0136], ["C", 0.6674, 0.6677, 0.011], ["C", 0.8337, 0.9999, 0.0129], ["C", 0.6676, 0.1682, 0.0119], ["C", 0.8327, 0.5, 0.0131], ["C", 0.0019, 0.8335, 0.0125], ["C", 0.9994, 0.33, 0.0133], ["Si", 0.1663, 0.6664, 0.0517], ["Si", 0.3333, 1.0, 0.0525], ["Si", 0.167, 0.1667, 0.0528], ["Si", 0.333, 0.4997, 0.0525], ["Si", 0.4998, 0.8334, 0.0519], ["Si", 0.4996, 0.3335, 0.0526], ["Si", 0.6668, 0.6669, 0.0516], ["Si", 0.8333, 0.0001, 0.0522], ["Si", 0.6669, 0.167, 0.0519], ["Si", 0.8331, 0.4999, 0.0523], ["Si", 0.0005, 0.8331, 0.0521], ["Si", 0.9996, 0.3323, 0.0523], ["C", 0.1667, 0.5, 0.0653], ["C", 0.3333, 0.8333, 0.0653], ["C", 0.1667, 1.0, 0.0653], ["C", 0.3333, 0.3333, 0.0653], ["C", 0.5, 0.6667, 0.0653], ["C", 0.5, 0.1667, 0.0653], ["C", 0.6667, 0.5, 0.0653], ["C", 0.8333, 0.8333, 0.0653], ["C", 0.6667, 1.0, 0.0653], ["C", 0.8333, 0.3333, 0.0653], ["C", 0.0, 0.6667, 0.0653], ["C", 0.0, 0.1667, 0.0653], ["Si", 0.1667, 0.5, 0.1047], ["Si", 0.3333, 0.8333, 0.1047], ["Si", 0.1667, 1.0, 0.1047], ["Si", 0.3333, 0.3333, 0.1047], ["Si", 0.5, 0.6667, 0.1047], ["Si", 0.5, 0.1667, 0.1047], ["Si", 0.6667, 0.5, 0.1047], ["Si", 0.8333, 0.8333, 0.1047], ["Si", 0.6667, 1.0, 0.1047], ["Si", 0.8333, 0.3333, 0.1047], ["Si", 0.0, 0.6667, 0.1047], ["Si", 0.0, 0.1667, 0.1047], ["C", 0.1667, 0.6667, 0.1178], ["C", 0.3333, 0.0, 0.1178], ["C", 0.1667, 0.1667, 0.1178], ["C", 0.3333, 0.5, 0.1178], ["C", 0.5, 0.8333, 0.1178], ["C", 0.5, 0.3333, 0.1178], ["C", 0.6667, 0.6667, 0.1178], ["C", 0.8333, 0.0, 0.1178], ["C", 0.6667, 0.1667, 0.1178], ["C", 0.8333, 0.5, 0.1178], ["C", 0.0, 0.8333, 0.1178], ["C", 0.0, 0.3333, 0.1178], ["Si", 0.1667, 0.6667, 0.1571], ["Si", 0.3333, 0.0, 0.1571], ["Si", 0.1667, 0.1667, 0.1571], ["Si", 0.3333, 0.5, 0.1571], ["Si", 0.5, 0.8333, 0.1571], ["Si", 0.5, 0.3333, 0.1571], ["Si", 0.6667, 0.6667, 0.1571], ["Si", 0.8333, 0.0, 0.1571], ["Si", 0.6667, 0.1667, 0.1571], ["Si", 0.8333, 0.5, 0.1571], ["Si", 0.0, 0.8333, 0.1571], ["Si", 0.0, 0.3333, 0.1571], ["C", 1.0, 0.5, 0.1701], ["C", 0.1667, 0.8333, 0.1701], ["C", 0.0, 0.0, 0.1701], ["C", 0.1667, 0.3333, 0.1701], ["C", 0.3333, 0.6667, 0.1701], ["C", 0.3333, 0.1667, 0.1701], ["C", 0.5, 0.5, 0.1701], ["C", 0.6667, 0.8333, 0.1701], ["C", 0.5, 1.0, 0.1701], ["C", 0.6667, 0.3333, 0.1701], ["C", 0.8333, 0.6667, 0.1701], ["C", 0.8333, 0.1667, 0.1701], ["Si", 1.0, 0.5, 0.2094], ["Si", 0.1667, 0.8333, 0.2094], ["Si", 0.0, 0.0, 0.2094], ["Si", 0.1667, 0.3333, 0.2094], ["Si", 0.3333, 0.6667, 0.2094], ["Si", 0.3333, 0.1667, 0.2094], ["Si", 0.5, 0.5, 0.2094], ["Si", 0.6667, 0.8333, 0.2094], ["Si", 0.5, 1.0, 0.2094], ["Si", 0.6667, 0.3333, 0.2094], ["Si", 0.8333, 0.6667, 0.2094], ["Si", 0.8333, 0.1667, 0.2094], ["C", 0.1667, 0.6667, 0.2225], ["C", 0.3333, 0.0, 0.2225], ["C", 0.1667, 0.1667, 0.2225], ["C", 0.3333, 0.5, 0.2225], ["C", 0.5, 0.8333, 0.2225], ["C", 0.5, 0.3333, 0.2225], ["C", 0.6667, 0.6667, 0.2225], ["C", 0.8333, 0.0, 0.2225], ["C", 0.6667, 0.1667, 0.2225], ["C", 0.8333, 0.5, 0.2225], ["C", 0.0, 0.8333, 0.2225], ["C", 0.0, 0.3333, 0.2225], ["H", 0.1667, 0.6667, 0.2448], ["H", 0.3333, 0.0, 0.2448], ["H", 0.1667, 0.1667, 0.2448], ["H", 0.3333, 0.5, 0.2448], ["H", 0.5, 0.8333, 0.2448], ["H", 0.5, 0.3333, 0.2448], ["H", 0.6667, 0.6667, 0.2448], ["H", 0.8333, 0.0, 0.2448], ["H", 0.6667, 0.1667, 0.2448], ["H", 0.8333, 0.5, 0.2448], ["H", 0.0, 0.8333, 0.2448], ["H", 0.0, 0.3333, 0.2448], ["O", 0.615, 0.4906, 0.6465], ["O", 0.4603, 0.0501, 0.7348], ["O", 0.7848, 0.1296, 0.6049], ["Zr", 0.1862, 0.521, 0.6328], ["O", 0.0142, 0.4851, 0.7676], ["Nb", 0.3385, 0.0313, 0.6333], ["O", 0.1921, 0.8546, 0.9652], ["O", 0.122, 0.6794, 0.8024], ["O", 0.5755, 0.8431, 0.8509], ["O", 0.8923, 0.749, 0.8052], ["O", 0.3836, 0.7236, 0.8058], ["O", 0.4958, 0.0346, 0.6521], ["Zr", 0.9617, 0.9616, 0.83], ["O", 0.2561, 0.6473, 0.7318], ["O", 0.3428, 0.1702, 0.6025], ["O", 0.1395, 0.4603, 0.9239], ["Zr", 0.4229, 0.7834, 0.8827], ["Zr", 0.3783, 0.3526, 0.6295], ["O", 0.6277, 0.8892, 0.9065], ["O", 0.2198, 0.6539, 0.666], ["O", 0.4867, 0.0066, 0.9656], ["O", 0.4716, 0.0534, 0.8061], ["O", 0.0178, 0.0166, 0.9674], ["O", 0.7995, 0.7961, 0.6499], ["O", 0.786, 0.4784, 0.8059], ["O", 0.3131, 0.8749, 0.772], ["O", 0.6066, 0.6363, 0.8166], ["O", 0.1125, 0.1542, 0.8072], ["Nb", 0.7628, 0.6059, 0.8357], ["O", 0.4811, 0.1817, 0.9219], ["O", 0.5112, 0.5134, 0.6017], ["O", 0.4322, 0.2874, 0.8003], ["O", 0.5915, 0.8957, 0.7731], ["O", 0.3457, 0.8736, 0.8521], ["Nb", 0.15, 0.6529, 0.7011], ["O", 0.6784, 0.3477, 0.6034], ["O", 0.691, 0.2272, 0.7736], ["O", 0.1706, 0.3212, 0.9667], ["O", 0.6739, 0.8577, 0.9648], ["O", 0.7904, 0.9387, 0.809], ["Nb", 0.8718, 0.2695, 0.6783], ["O", 0.1776, 0.8611, 0.6046], ["O", 0.8301, 0.6565, 0.6037], ["O", 0.1592, 0.9425, 0.8246], ["O", 0.8076, 0.53, 0.7513], ["O", 0.9299, 0.0788, 0.8581], ["Zr", 0.9809, 0.8306, 0.632], ["O", 0.7594, 0.1476, 0.9139], ["Zr", 0.8433, 0.369, 0.7444], ["O", 0.2088, 0.6326, 0.8772], ["Zr", 0.6182, 0.2831, 0.8179], ["O", 0.9765, 0.4651, 0.967], ["O", 0.6471, 0.3457, 0.9663], ["O", 0.0478, 0.802, 0.758], ["O", 0.3344, 0.1698, 0.9665], ["O", 0.1914, 0.0261, 0.9223], ["O", 0.8271, 0.2173, 0.7159], ["Nb", 0.943, 0.6427, 0.7803], ["O", 0.4195, 0.622, 0.9084], ["O", 0.0105, 0.4961, 0.6067], ["O", 0.7015, 0.197, 0.8434], ["O", 0.0521, 0.3545, 0.6624], ["Nb", 0.5202, 0.352, 0.9387], ["O", 0.8362, 0.8366, 0.9227], ["O", 0.9936, 0.9812, 0.6044], ["O", 0.8332, 0.1571, 0.9646], ["O", 0.9676, 0.4887, 0.7059], ["O", 0.3752, 0.2004, 0.653], ["Nb", 0.8507, 0.6698, 0.9262], ["O", 0.6175, 0.4206, 0.8473], ["Nb", 0.7751, 0.4795, 0.6344], ["O", 0.3716, 0.5137, 0.648], ["O", 0.6516, 0.5165, 0.9183], ["Nb", 0.6313, 0.9954, 0.6318], ["Nb", 0.3186, 0.5126, 0.9378], ["O", 0.1962, 0.346, 0.6063], ["Zr", 0.6032, 0.6837, 0.635], ["O", 0.5495, 0.8215, 0.6511], ["Nb", 0.2802, 0.874, 0.8176], ["Nb", 0.2644, 0.2596, 0.7845], ["Zr", 0.2388, 0.9564, 0.741], ["Nb", 0.5331, 0.0272, 0.7687], ["O", 0.9842, 0.138, 0.9216], ["O", 0.9398, 0.6319, 0.6493], ["O", 0.7774, 0.0911, 0.6601], ["Zr", 0.9246, 0.3331, 0.9338], ["O", 0.1704, 0.9347, 0.6537], ["O", 0.3243, 0.6579, 0.6041], ["O", 0.7631, 0.3408, 0.6606], ["O", 0.3633, 0.8797, 0.9125], ["O", 0.4847, 0.9967, 0.603], ["O", 0.8375, 0.7768, 0.8559], ["Nb", 0.1447, 0.1506, 0.9396], ["Zr", 0.8109, 0.1579, 0.8715], ["O", 0.872, 0.4767, 0.9176], ["O", 0.6524, 0.837, 0.6035], ["Nb", 0.0154, 0.5624, 0.8844], ["O", 0.4795, 0.4862, 0.9655], ["O", 0.2357, 0.1355, 0.7537], ["Zr", 0.2396, 0.6116, 0.7744], ["O", 0.2665, 0.4376, 0.7766], ["O", 0.0183, 0.7287, 0.9053], ["O", 0.8544, 0.6673, 0.9653], ["O", 0.9555, 0.3568, 0.8822], ["Nb", 0.5933, 0.8005, 0.814], ["O", 0.3347, 0.6477, 0.9658], ["Nb", 0.7661, 0.9732, 0.9325], ["O", 0.9234, 0.5815, 0.8544], ["O", 0.3264, 0.33, 0.925], ["O", 0.165, 0.8317, 0.7065], ["Nb", 0.3406, 0.9865, 0.9391]]}, "definitions": "The barrier for holes is the channel's valence edge less the insulator's, and that for electrons is the insulator's conduction edge less the channel's. By our own rule, the glass's valence edge passes over one filled level for every 20 anions, which in oxides usually puts it 0.2 to 0.7 eV under the highest, and with nitrogen can put it further. Its conduction edge passes over up to as many empty levels that are spread over fewer than ten atoms.", "run_times": ["r²SCAN and HSE06 on the channel's crystal (8 atoms): 8 s on 16 vCPUs (Intel Xeon).", "melt, quench and vibrations of the glass with PET-MAD, 6 runs (99 atoms): 1,714 to 1,851 s each on 4 vCPUs (AMD EPYC).", "r²SCAN relaxation of the glass in the DFT code, 6 runs (99 atoms): 218 to 491 s each on 16 vCPUs (Intel Xeon).", "levels of the glass in the DFT code, once with HSE06 and twice with dielectric-dependent PBE0, 6 runs (99 atoms): 232 to 501 s each on 16 vCPUs (AMD EPYC, Intel Xeon).", "melt and quench of the insulator on the channel with PET-MAD, 10 runs (279 atoms): 775 to 1,324 s each on 16 vCPUs (AMD EPYC, Intel Xeon).", "r²SCAN relaxation of the stack in the DFT code, 10 runs (375 atoms): 200 to 402 s each on 16 vCPUs (AMD EPYC, Intel Xeon)."]}